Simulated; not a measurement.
{"formula": "C14H14O5", "space_group": "P-1", "property": "electric field gradients and quadrupole couplings", "method": {"name": "r²SCAN+rVV10", "program": "dft", "known_error": "In our tests on 74 crystals, 83 quadrupole couplings of various elements lay typically 10% from the measured ones, and within 25% four times in five, though small ones can be far off."}, "notes": ["The gradients are for atoms at rest. Vzz is the tensor's principal value of largest size. A coupling is the size of eQVzz/h, for the isotope's tabulated quadrupole moment Q (Stone, IAEA, INDC(NDS)-0833, 2021). A site's number counts its element's sites in the structure's order.", "Our tests had no ²H. Where water or a CH₃, NH₃ or NH₄ group turns, a measured coupling is an average, and can be far smaller.", "The remaining notes are on the crystal's structure and ground state.", "In a crystal of molecules, the gap in r²SCAN+rVV10 was typically 35 to 45% narrower than by G₀W₀ in our tests."], "caution": "Some of these results are doubtful; see the notes after them.", "values": {"sites": {"C1": {"Vzz_1e21_V_per_m2": 0.6, "asymmetry": 0.81}, "C2": {"Vzz_1e21_V_per_m2": -4.19, "asymmetry": 0.01}, "C3": {"Vzz_1e21_V_per_m2": -0.52, "asymmetry": 0.55}, "C4": {"Vzz_1e21_V_per_m2": 0.94, "asymmetry": 0.89}, "C5": {"Vzz_1e21_V_per_m2": 2.16, "asymmetry": 0.32}, "C6": {"Vzz_1e21_V_per_m2": 3.49, "asymmetry": 0.68}, "C7": {"Vzz_1e21_V_per_m2": 0.69, "asymmetry": 0.88}, "C8": {"Vzz_1e21_V_per_m2": 4.33, "asymmetry": 0.23}, "C9": {"Vzz_1e21_V_per_m2": -4.92, "asymmetry": 0.8}, "C10": {"Vzz_1e21_V_per_m2": 3.25, "asymmetry": 0.35}, "C11": {"Vzz_1e21_V_per_m2": -3.33, "asymmetry": 0.76}, "C12": {"Vzz_1e21_V_per_m2": 0.79, "asymmetry": 0.72}, "C13": {"Vzz_1e21_V_per_m2": -3.38, "asymmetry": 0.81}, "C14": {"Vzz_1e21_V_per_m2": -0.47, "asymmetry": 0.42}, "H1": {"Vzz_1e21_V_per_m2": 2.7, "asymmetry": 0.02, "isotope": "2H", "quadrupole_coupling_size_MHz": 0.187, "highest_NQR_line_MHz": 0.141}, "H2": {"Vzz_1e21_V_per_m2": 2.72, "asymmetry": 0.02, "isotope": "2H", "quadrupole_coupling_size_MHz": 0.188, "highest_NQR_line_MHz": 0.142}, "H3": {"Vzz_1e21_V_per_m2": 2.79, "asymmetry": 0.08, "isotope": "2H", "quadrupole_coupling_size_MHz": 0.193, "highest_NQR_line_MHz": 0.149}, "H4": {"Vzz_1e21_V_per_m2": 2.73, "asymmetry": 0.02, "isotope": "2H", "quadrupole_coupling_size_MHz": 0.189, "highest_NQR_line_MHz": 0.143}, "H5": {"Vzz_1e21_V_per_m2": 2.75, "asymmetry": 0.02, "isotope": "2H", "quadrupole_coupling_size_MHz": 0.19, "highest_NQR_line_MHz": 0.143}, "H6": {"Vzz_1e21_V_per_m2": 2.74, "asymmetry": 0.03, "isotope": "2H", "quadrupole_coupling_size_MHz": 0.189, "highest_NQR_line_MHz": 0.143}, "H7": {"Vzz_1e21_V_per_m2": 2.68, "asymmetry": 0.03, "isotope": "2H", "quadrupole_coupling_size_MHz": 0.185, "highest_NQR_line_MHz": 0.14}, "H8": {"Vzz_1e21_V_per_m2": 2.69, "asymmetry": 0.04, "isotope": "2H", "quadrupole_coupling_size_MHz": 0.186, "highest_NQR_line_MHz": 0.142}, "H9": {"Vzz_1e21_V_per_m2": 2.85, "asymmetry": 0.06, "isotope": "2H", "quadrupole_coupling_size_MHz": 0.197, "highest_NQR_line_MHz": 0.151}, "H10": {"Vzz_1e21_V_per_m2": 2.72, "asymmetry": 0.02, "isotope": "2H", "quadrupole_coupling_size_MHz": 0.188, "highest_NQR_line_MHz": 0.142}, "H11": {"Vzz_1e21_V_per_m2": 2.77, "asymmetry": 0.01, "isotope": "2H", "quadrupole_coupling_size_MHz": 0.191, "highest_NQR_line_MHz": 0.144}, "H12": {"Vzz_1e21_V_per_m2": 2.71, "asymmetry": 0.03, "isotope": "2H", "quadrupole_coupling_size_MHz": 0.188, "highest_NQR_line_MHz": 0.142}, "H13": {"Vzz_1e21_V_per_m2": 2.98, "asymmetry": 0.02, "isotope": "2H", "quadrupole_coupling_size_MHz": 0.206, "highest_NQR_line_MHz": 0.155}, "H14": {"Vzz_1e21_V_per_m2": 2.66, "asymmetry": 0.02, "isotope": "2H", "quadrupole_coupling_size_MHz": 0.184, "highest_NQR_line_MHz": 0.139}, "O1": {"Vzz_1e21_V_per_m2": 12.9, "asymmetry": 0.07, "Vzz_axis": "at 38° to its shortest bond (to C)", "isotope": "17O", "quadrupole_coupling_size_MHz": 8.0, "highest_NQR_line_MHz": 2.4}, "O2": {"Vzz_1e21_V_per_m2": 15.6, "asymmetry": 0.65, "Vzz_axis": "at 32° to its shortest bond (to C)", "isotope": "17O", "quadrupole_coupling_size_MHz": 9.68, "highest_NQR_line_MHz": 2.72}, "O3": {"Vzz_1e21_V_per_m2": -14.3, "asymmetry": 0.15, "Vzz_axis": "at 90° to its shortest bond (to C)", "isotope": "17O", "quadrupole_coupling_size_MHz": 8.85, "highest_NQR_line_MHz": 2.64}, "O4": {"Vzz_1e21_V_per_m2": -15.0, "asymmetry": 0.09, "Vzz_axis": "at 90° to its shortest bond (to C)", "isotope": "17O", "quadrupole_coupling_size_MHz": 9.31, "highest_NQR_line_MHz": 2.79}, "O5": {"Vzz_1e21_V_per_m2": 15.4, "asymmetry": 0.57, "Vzz_axis": "at 32° to its shortest bond (to C)", "isotope": "17O", "quadrupole_coupling_size_MHz": 9.54, "highest_NQR_line_MHz": 2.71}}}, "structure": {"cell": {"a": 6.847, "b": 9.345, "c": 9.947, "alpha": 64.51, "beta": 80.52, "gamma": 85.93}, "sites": [["C", "2i", -0.0055, 0.2563, 0.4876], ["C", "2i", 0.0577, 0.7348, 0.9166], ["C", "2i", 0.1134, 0.3917, 0.3569], ["C", "2i", 0.1245, 0.1122, 0.5605], ["C", "2i", 0.2196, 0.6391, 0.9159], ["C", "2i", 0.2628, 0.7851, 0.039], ["C", "2i", 0.2922, 0.4339, 0.4064], ["C", "2i", 0.3005, 0.8687, 0.1198], ["C", "2i", 0.3027, 0.1566, 0.6057], ["C", "2i", 0.3511, 0.6713, 0.9935], ["C", "2i", 0.3658, 0.2241, 0.8009], ["C", "2i", 0.4227, 0.2888, 0.4741], ["C", "2i", 0.4366, 0.986, 0.2573], ["C", "2i", 0.4539, 0.8698, 0.1929], ["H", "2i", 0.0191, 0.4959, 0.3105], ["H", "2i", 0.074, 0.7034, 0.4272], ["H", "2i", 0.0798, 0.2478, 0.1279], ["H", "2i", 0.0414, 0.0198, 0.6596], ["H", "2i", 0.1258, 0.7796, 0.5514], ["H", "2i", 0.1671, 0.3555, 0.2662], ["H", "2i", 0.1814, 0.0632, 0.4799], ["H", "2i", 0.1817, 0.9509, 0.1245], ["H", "2i", 0.2382, 0.5556, 0.8662], ["H", "2i", 0.2423, 0.4801, 0.4905], ["H", "2i", 0.38, 0.5265, 0.3109], ["H", "2i", 0.4506, 0.6819, 0.4882], ["H", "2i", 0.4956, 0.6225, 0.0145], ["H", "2i", 0.48, 0.2429, 0.3908], ["O", "2i", 0.0805, 0.8234, 0.9879], ["O", "2i", 0.2313, 0.2061, 0.7231], ["O", "2i", 0.3083, 0.0866, 0.2392], ["O", "2i", 0.324, 0.3108, 0.8638], ["O", "2i", 0.4208, 0.016, 0.6629]], "relaxed_in": "r²SCAN+rVV10", "starting_structure": "a measured one from the Crystallography Open Database"}, "ground_state": {"method": "r²SCAN+rVV10", "program": "dft", "energy_above_hull_meV_per_atom": 214, "magnetic_order": "none"}, "notes_on_the_results": {"notes": ["By Löwdin's projections, O2's p orbital along the axis of Vzz holds 1.27 electrons, and the two across it 1.72 each on average; O4's p orbital along the axis of Vzz holds 1.81 electrons, and the two across it 1.47 each on average; O5's p orbital along the axis of Vzz holds 1.27 electrons, and the two across it 1.71 each on average. These counts move charge from anions to cations, so they compare only between sites with like neighbours, and to about 0.03 electron. In our tests such counts followed large changes of a gradient, but not always those of about 10%.", "Where the asymmetry is near 1, Vzz's sign and axis say little.", "The remaining notes are on the crystal's structure and ground state.", "Its volume ends 8% smaller than in the measured structure from which it began. The calculation leaves out thermal and zero-point expansion."]}, "run_times": {"this_property": ["r²SCAN+rVV10 single point with electric field gradients (66 atoms, 80 k-points): 26 s on 16 vCPUs (AMD EPYC).", "r²SCAN+rVV10 single point (66 atoms, 80 k-points): 45 s on 16 vCPUs (AMD EPYC).", "Together these used 19 vCPU-minutes."]}}